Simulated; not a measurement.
{"formula": "RbF4", "space_group": "P1", "property": "band gap under pressure", "method": {"name": "r²SCAN, from cells of slightly less and more volume with the shape and atoms relaxed, at 0 K", "program": "dft", "known_error": "In our tests of r²SCAN on nine mostly stiff crystals without moments, the gap's dE/d ln V was on average 1.0 eV from the measured one and its dE/dP 7 meV per GPa, though a soft crystal's error per GPa can be many times that."}, "notes": ["The remaining notes are on the crystal's structure and ground state.", "DFT overbinds the F₃⁻ ion. In our test of the free ion, F⁻ and F₂ bind by 1.03 eV in CCSD(T), but by 1.76 in r²SCAN and 1.24 in HSE06. So a crystal that holds it can seem more stable than it is, by about that difference for each ion. In our tests on three salts of Br₃⁻ and I₃⁻, which are measured from the solid halogens, r²SCAN and HSE06 differed by under 0.1 eV, against 0.6 to 0.7 for those of F₃⁻.", "The gap of a halide in r²SCAN is typically 25 to 35% too narrow, by our tests."], "caution": "Some of these results are doubtful; see the notes after them.", "values": {"gap_slope_with_pressure_meV_per_GPa": -68.7, "gap_slope_with_log_volume_eV": 0.99, "least_direct_gap_slope_with_log_volume_eV": 0.94, "hydrostatic_bulk_modulus_GPa": 14.4}, "structure": {"cell": {"a": 4.538, "b": 5.398, "c": 7.608, "alpha": 89.14, "beta": 86.66, "gamma": 75.08}, "sites": [["Rb", "1a", 0, 0, 0], ["Rb", "1a", 0.4532, 0.6366, 0.4829], ["F", "1a", 0.2203, 0.2972, 0.7153], ["F", "1a", 0.2209, 0.3146, 0.2434], ["F", "1a", 0.4744, 0.0157, 0.2236], ["F", "1a", 0.5254, 0.0738, 0.7002], ["F", "1a", 0.5042, 0.4926, 1.0114], ["F", "1a", 0.6677, 0.6119, 0.8736], ["F", "1a", 0.878, 0.7997, 0.6841], ["F", "1a", 0.9746, 0.6117, 0.2584]], "relaxed_in": "r²SCAN", "starting_structure": "a guess, made by putting other elements into another crystal's structure, and relaxing or resizing it with learned potentials"}, "ground_state": {"method": "r²SCAN", "program": "dft", "energy_above_hull_meV_per_atom": 12, "band_gap_eV": 2.69, "magnetic_order": "none"}, "notes_on_the_results": {"notes": ["With 2% less and more volume (steps of 0.02 in ln V), and the shape and atoms relaxed, the pressure changes by +0.30 and −0.27 GPa, which is a bulk modulus of 14.4 GPa. Each 1% of volume changes a by 0.39%, b by 0.25% and c by 0.34%, and the angles too.", "The r²SCAN gap changes by −21 meV when squeezed and by +19 meV when stretched, so dE/d ln V is 0.99 eV and dE/dP is −68.7 meV per GPa.", "The least direct gap changes by −21 meV when squeezed and by +16 meV when stretched, so its dE/d ln V is 0.94 eV and its dE/dP is −65.1 meV per GPa.", "A slope of under 1 eV in the volume is within the method's error, so even its sign is unsure."]}, "run_times": {"this_property": ["r²SCAN relaxation in a fixed cell, 11 runs (10 atoms, 224 k-points): from 18 s (4 steps) to 54 s (6 steps) on 16 vCPUs (Intel Xeon), summing to 5.8 min.", "r²SCAN single point with band energies, 3 runs (10 atoms, 60 k-points, bands at 82 k-points): 27 s each on 4 vCPUs (Intel Xeon), summing to 81 s.", "Together these used 98 vCPU-minutes."]}}